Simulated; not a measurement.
{"formula": "Li2TiO3", "space_group": "C2/c", "property": "relaxed structure and formation energy", "method": {"name": "r²SCAN", "program": "dft", "known_error": "On oxides and halides in our tests, it missed measured formation enthalpies by 0.07 eV per atom and volumes by 1% on average. Its competing phases and elements may have used any of our builds. Put on one zero, their energies agreed within 0.13 meV per atom in nine of ten, but about one magnetic run in fifty ended in another state."}, "notes": ["The hull is built from a list of measured and predicted phases of these elements, in the same method. Most of those were relaxed by a learned potential and then loosely by DFT, which in a few left the potential's cell as it was.", "In our tests the cohesive energies of 22 transition metals missed by 0.4 eV per atom on average, and a compound carries its elements' errors in proportion.", "A label such as Li1 counts that element's sites, in the structure's order.", "The formation energy is relative to bcc Li, ω-Ti (lower in r²SCAN than its usual form) and O₂ molecules.", "In a wide-gap oxide of Ti, V, Nb, Ta, Mo or W, the gap in r²SCAN is typically 0 to 15% below the measured edge of absorption, by our tests."], "values": {"formation_energy_eV_per_atom": -2.871, "energy_above_hull_meV_per_atom": 0, "cohesive_energy_eV_per_atom": 5.6, "band_gap_eV": 3.56, "gap_is_direct": false, "least_direct_gap_eV": 3.75, "density_g_per_cm3": 3.46, "volume_Å3_per_atom": 8.79, "magnetic_order": "none", "dimensions_of_bonding": 3, "is_polar": false, "nearest_neighbours_Å": {"Ti–O": 1.95, "Li–O": 2.03}, "neighbours": {"Li1, Li2 and Li3": "6 O at 2.03 to 2.20 Å [LiO₆ octahedron, angles 83 to 97°]", "Ti1 and Ti2": "6 O at 1.95 to 1.98 Å [TiO₆ octahedron, angles 83 to 93°]", "O1, O2 and O3": "2 Ti at 1.95 to 1.98 Å and 4 Li at 2.03 to 2.20 Å"}, "shortest_distances_of_other_pairs_Å": {"Li–Li": 2.79, "Li–Ti": 2.91, "Ti–Ti": 2.91}, "lowest_mixture_of_other_formulas": [{"formula": "Li6Ti2O7", "space_group": "C2/c", "share_of_atoms": 0.682, "formation_energy_eV_per_atom": -2.701, "structure_is_from": "the Materials Project"}, {"formula": "Li4Ti5O12", "space_group": "C2/c", "share_of_atoms": 0.318, "formation_energy_eV_per_atom": -3.061, "structure_is_from": "the Materials Project"}], "energy_above_that_mixture_meV_per_atom": -56}, "measured": ["Measured at an unlisted temperature: a = 5.041 Å, b = 8.806 Å, c = 9.727 Å and β = 100.01° (Dorrian and Newnham, Materials Research Bulletin, 1969; COD 1515995). The relaxed volume is 0.8% smaller. In the measured cell, the relaxed fractional coordinates put the farthest atom 0.34 Å from its measured place. One Li atom's nearest neighbours in the measured crystal include O at 1.87 Å, and in the relaxed one those two lie 2.11 Å apart.", "The measured enthalpy of formation is −2.886 eV per atom, at 298 K, taken here to be of the form with space group C2/c (assessed by Wagman et al., NBS Technical Note 270-8, 1981).", "The measured heat capacity is 18.51 J/(K·mol of atoms), at 298 K (assessed by Wagman et al., NBS Technical Note 270-8, 1981).", "The measured standard entropy is 15.29 J/(K·mol of atoms), at 298 K (assessed by Wagman et al., NBS Technical Note 270-8, 1981).", "The measured temperature of disordering is 1430 K, of Li and Ti (quoted by Sokolov et al., Materials, 2023).", "A measured enthalpy of formation is usually for about 298 K, and from the elements in their standard states. It includes zero-point motion and the heat that the compound and its elements take up from 0 K, which a calculated formation energy leaves out.", "Measured: density 3418 kg/m³.", "Measured: density 3.42 g/cm³.", "Measured: density 3.46 g/cm³.", "Measured: formation enthalpy -1671 kJ/mol (298.15 K, National Bureau of Standards selected value).", "Measured: formation enthalpy -1670.7 kJ/mol (298.15 K).", "Measured: volume 8.86 Å³/atom (diffraction)."], "structure": {"cell": {"a": 5.047, "b": 8.761, "c": 9.694, "beta": 100.23}, "sites": [["Li", "4c", 0.25, 0.25, 0], ["Li", "4e", 0, 0.5842, 0.25], ["Li", "8f", 0.2396, 0.4203, 0.4995], ["Ti", "4e", 0, 0.2494, 0.25], ["Ti", "4e", 0, 0.9172, 0.25], ["O", "8f", 0.1057, 0.0842, 0.1365], ["O", "8f", 0.1389, 0.406, 0.1341], ["O", "8f", 0.1401, 0.2371, 0.6364]], "relaxed_in": "r²SCAN", "before_relaxation": {"source": "a measured one from the Crystallography Open Database", "space_group": "C2/c", "cell": {"a": 5.041, "b": 8.806, "c": 9.727, "beta": 100.01}, "sites": [["Li", "4c", 0.25, 0.25, 0], ["Li", "4e", 0, 0.545, 0.25], ["Li", "8f", 0.238, 0.423, 0.5], ["Ti", "4e", 0, 0.247, 0.25], ["Ti", "4e", 0, 0.915, 0.25], ["O", "8f", 0.102, 0.086, 0.138], ["O", "8f", 0.138, 0.406, 0.135], ["O", "8f", 0.141, 0.235, 0.638]]}}, "notes_on_the_results": {"notes": ["DFT reaches this structure both by itself and after a learned potential has taken the relaxation's first steps. No distortion of lower symmetry was looked for, except any that an order of spins or orbitals brings, so the crystal may be unstable against one.", "Through their 6 O, Li1 and Li3 each share edges with 8 Li and 4 Ti, and corners with 2 Li (Li–O–Li 172 to 173°) and 4 Ti. Through its 6 O, Li2 shares edges with 6 Li and 6 Ti, and corners with 6 Li (Li–O–Li 172 to 173°). Through its 6 O, each Ti shares edges with 9 Li and 3 Ti, and corners with 6 Li.", "Another structure of this formula, one from the Materials Project in space group C2/c too but with its atoms arranged differently, lies 6 meV per atom above the crystal.", "The relaxed crystal is itself among the listed phases, one from the Materials Project, and the Materials Project or the COD lists a sample in its space group.", "No moments survive from a start with parallel spins.", "The band gap is indirect, from a point near k = (0, 0.42, 0) to the zone-boundary point k = (0.5, 0.5, −0.5). The least direct gap lies at the zone-boundary point k = (0.5, 0.5, −0.5). Here k is in the reciprocal axes of the conventional cell."]}, "run_times": {"relaxation_and_ground_state": ["The learned potential PET-MAD, first guess at the structure, which DFT may not use (24 atoms): 12 s on 4 vCPUs (Intel Xeon).", "r²SCAN single point, 2 runs (24 atoms, 50 k-points, spin-polarised): 15 to 16 s each on 4 vCPUs (AMD EPYC).", "r²SCAN single point (24 atoms, 245 k-points): 9 s on 16 vCPUs (AMD EPYC).", "r²SCAN relaxation, 2 runs (24 atoms): 4 s (30 k-points, 5 steps) and 6 s (50 k-points, 4 steps) on 16 vCPUs (AMD EPYC).", "r²SCAN single point with band energies, 2 runs (24 atoms, 50 k-points): 7 s (bands at 45 k-points) and 9 s (bands at 80 k-points) on 16 vCPUs (AMD EPYC).", "Together these used 12 vCPU-minutes."]}}